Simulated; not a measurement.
{"formula": "KNbO(P2O7)", "space_group": "P2_1/c", "property": "band gap", "method": {"name": "HSE06, without phonons or spin–orbit coupling, but for the values that name the coupling", "program": "dft"}, "notes": ["The remaining notes are on the crystal's structure and ground state.", "A real form can lie above another if it is made at high pressure or temperature. DFT can also misrank two forms, as r²SCAN puts rutile above anatase, and hcp Co above bcc."], "caution": "The crystal's structure or ground state is in some doubt; see the notes after the results.", "structure": {"cell": {"a": 5.174, "b": 11.831, "c": 12.78, "beta": 113.04}, "sites": [["K", "4e", 0.1742, 0.1351, 0.4447], ["Nb", "4e", 0.4124, 0.1229, 0.1701], ["P", "4e", 0.1086, 0.6898, 0.8506], ["P", "4e", 0.1131, 0.0626, 0.8637], ["O", "4e", 0.0611, 0.1724, 0.7848], ["O", "4e", 0.0636, 0.2186, 0.1203], ["O", "4e", 0.1344, 0.5835, 0.9145], ["O", "4e", 0.177, 0.517, 0.6543], ["O", "4e", 0.2622, 0.5239, 0.3179], ["O", "4e", 0.2805, 0.1046, 0.9806], ["O", "4e", 0.3903, 0.7411, 0.8622], ["O", "4e", 0.4833, 0.6443, 0.186]], "relaxed_in": "r²SCAN", "starting_structure": "a measured one from the Crystallography Open Database"}, "values": {"band_gap_eV": 5.19, "gap_type": "direct", "valence_top_at": "Γ", "conduction_bottom_at": "Γ", "least_direct_gap_eV": 5.19, "band_gap_with_spin_orbit_eV": 5.19}, "ground_state": {"method": "r²SCAN", "program": "dft", "energy_above_hull_meV_per_atom": 8, "band_gap_eV": 3.96, "magnetic_order": "none"}, "notes_on_the_results": {"notes": ["Spin–orbit coupling doesn't change the gap in r²SCAN on this structure, and so is taken not to change HSE06's.", "The remaining notes are on the crystal's structure and ground state.", "The crystal lies 8 meV per atom above another structure of this formula, one from OQMD in space group C2/m."], "on_the_method": {"known_error": "In our tests on 35 oxides of early transition metals to which it gave over 4 eV, HSE06's gap was always wider than the measured one, mostly an edge of absorption, by 1.0 eV on average."}}, "run_times": {"this_property": ["HSE06 single point with band energies (48 atoms, 8 k-points, bands at 5 k-points): 41 s on 32 vCPUs (AMD EPYC).", "r²SCAN+SOC single point with band energies (48 atoms, 12 k-points, with a search for the band edges over many further k-points): 39 s on 16 vCPUs (AMD EPYC).", "Together these used 32 vCPU-minutes.", "Of these, the runs added for a study of the band edges with spin–orbit coupling (methods run: r²SCAN+SOC) used 10 vCPU-minutes.", "A calculation may also rest on runs that weren't added for it."]}}